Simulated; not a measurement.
{"formula": "C10H13ClN4O5S2", "space_group": "P-1", "property": "relaxed structure and formation energy", "method": {"name": "r²SCAN+rVV10", "program": "dft", "known_error": "On molecular and organic crystals with hydrogen in our tests, none with a Hubbard U, it put 14 formation energies 0.1 eV per atom below their measured enthalpies, and made volumes 5% too small, on average. Its competing phases and elements may have used any of our builds. Put on one zero, their energies agreed within 0.13 meV per atom in nine of ten, but about one magnetic run in fifty ended in another state."}, "notes": ["The hull is built from a list of measured and predicted phases of these elements, in the same method. Most of those were relaxed by a learned potential and then loosely by DFT, which in a few left the potential's cell as it was.", "The formation energy leaves out zero-point energy, which matters with so much hydrogen, and in our tests those of compounds rich in N–H bonds lay 0.06 to 0.19 eV per atom below their measured enthalpies.", "The cohesive energy is relative to free atoms, and not to free molecules.", "An organic compound can lie far above the hull and still keep, since its bonds change only over high barriers.", "The groups are judged by their atoms' distances, and leave out bonds to metals.", "A label such as C1 counts that element's sites, in the structure's order.", "The formation energy is relative to graphite, H₂ molecules, O₂ molecules, N₂ molecules, orthorhombic S₈ and Cl₂ molecules.", "Our list of phases has no other structure of this formula, so none was compared.", "In a crystal of molecules, the gap in r²SCAN+rVV10 was typically 35 to 45% narrower than by G₀W₀ in our tests."], "structure": {"cell": {"a": 7.91, "b": 8.689, "c": 10.921, "alpha": 86.9, "beta": 75.29, "gamma": 74.06}, "sites": [["C", "2i", 0.0823, 0.1256, 0.1625], ["C", "2i", 0.1179, 0.1407, 0.0302], ["C", "2i", 0.1457, 0.1915, 0.6088], ["C", "2i", 0.1805, 0.9904, 0.2123], ["C", "2i", 0.2521, 0.0266, 0.9503], ["C", "2i", 0.2864, 0.3928, 0.4897], ["C", "2i", 0.3151, 0.8751, 0.1331], ["C", "2i", 0.3541, 0.8933, 0.0019], ["C", "2i", 0.3832, 0.1159, 0.4165], ["C", "2i", 0.3976, 0.3457, 0.035], ["H", "2i", 0.0095, 0.2616, 0.6052], ["H", "2i", 0.1739, 0.2235, 0.6953], ["H", "2i", 0.1586, 0.4691, 0.4748], ["H", "2i", 0.1526, 0.9769, 0.314], ["H", "2i", 0.1542, 0.0643, 0.6073], ["H", "2i", 0.28, 0.5897, 0.8244], ["H", "2i", 0.2823, 0.0415, 0.8485], ["H", "2i", 0.3455, 0.7356, 0.7178], ["H", "2i", 0.2904, 0.4173, 0.1093], ["H", "2i", 0.3084, 0.4293, 0.5769], ["H", "2i", 0.3956, 0.4047, 0.4098], ["H", "2i", 0.3622, -0.0036, 0.4366], ["H", "2i", 0.4805, 0.1955, 0.1726], ["O", "2i", 0.0174, 0.4128, 0.2454], ["O", "2i", 0.0772, 0.7934, 0.605], ["O", "2i", 0.314, 0.6056, 0.2478], ["O", "2i", 0.4818, 0.2446, 0.713], ["O", "2i", 0.5005, 0.1369, 0.3206], ["N", "2i", 0.2598, 0.6648, 0.7515], ["N", "2i", 0.2783, 0.2276, 0.5006], ["N", "2i", 0.4081, 0.3902, 0.9185], ["N", "2i", 0.4941, 0.783, 0.9234], ["S", "2i", 0.0618, 0.7198, 0.7271], ["S", "2i", 0.4339, 0.7054, 0.1997], ["Cl", "2i", -0.0008, 0.3036, 0.9611]], "relaxed_in": "r²SCAN+rVV10", "before_relaxation": {"source": "a measured one from the Crystallography Open Database", "space_group": "P-1", "cell": {"a": 7.982, "b": 8.883, "c": 11.107, "alpha": 86.69, "beta": 75.08, "gamma": 73.2}, "sites": [["C", "2i", 0.095, 0.129, 0.157], ["C", "2i", 0.126, 0.142, 0.028], ["C", "2i", 0.157, 0.197, 0.598], ["C", "2i", 0.194, 0.999, 0.209], ["C", "2i", 0.256, 0.023, 0.951], ["C", "2i", 0.287, 0.4, 0.478], ["C", "2i", 0.32, 0.879, 0.132], ["C", "2i", 0.354, 0.892, 0.003], ["C", "2i", 0.389, 0.13, 0.409], ["C", "2i", 0.403, 0.349, 0.03], ["H", "2i", 0.04, 0.24, 0.59], ["H", "2i", 0.17, 0.23, 0.67], ["H", "2i", 0.17, 0.47, 0.47], ["H", "2i", 0.17, 0.99, 0.297], ["H", "2i", 0.18, 0.08, 0.6], ["H", "2i", 0.24, 0.63, 0.85], ["H", "2i", 0.28, 0.03, 0.86], ["H", "2i", 0.29, 0.76, 0.77], ["H", "2i", 0.31, 0.42, 0.09], ["H", "2i", 0.32, 0.43, 0.55], ["H", "2i", 0.38, 0.41, 0.4], ["H", "2i", 0.39, 0.02, 0.42], ["H", "2i", 0.5, 0.22, 0.16], ["O", "2i", 0.0095, 0.4158, 0.2375], ["O", "2i", 0.0807, 0.7839, 0.6184], ["O", "2i", 0.31, 0.6195, 0.2472], ["O", "2i", 0.483, 0.2453, 0.7168], ["O", "2i", 0.5, 0.1548, 0.3152], ["N", "2i", 0.254, 0.672, 0.77], ["N", "2i", 0.281, 0.239, 0.492], ["N", "2i", 0.411, 0.389, 0.9159], ["N", "2i", 0.486, 0.775, 0.9268], ["S", "2i", 0.0585, 0.7185, 0.7401], ["S", "2i", 0.4323, 0.7106, 0.1974], ["Cl", "2i", 0.003, 0.3028, 0.9609]]}}, "values": {"formation_energy_eV_per_atom": -0.326, "energy_above_hull_meV_per_atom": 270, "cohesive_energy_eV_per_atom": 4.56, "band_gap_eV": 3.46, "gap_is_direct": true, "least_direct_gap_eV": 3.46, "density_g_per_cm3": 1.75, "volume_Å3_per_atom": 9.97, "magnetic_order": "none", "covalent_groups_of_non_metals_per_formula_unit": {"C7H6ClN3O4S2": 1, "C3H7NO": 1}, "dimensions_of_bonding": 0, "is_polar": false, "nearest_neighbours_Å": {"H–N": 1.02, "C–H": 1.08, "C–O": 1.25, "C–N": 1.3, "C–C": 1.38, "O–S": 1.44, "C–Cl": 1.72}, "neighbours": {"C1 and C7": "2 C at 1.39 to 1.41 Å (119 to 121° apart) and 1 S at 1.75 to 1.79 Å", "C2": "2 C at 1.38 and 1.41 Å (121° apart) and 1 Cl at 1.72 Å", "C3 and C6": "3 H at 1.08 to 1.09 Å and 1 N at 1.45 Å", "C4 and C5": "1 H at 1.08 Å and 2 C at 1.38 to 1.40 Å (C–C–C 120 to 121°)", "C8": "1 N at 1.38 Å and 2 C at 1.40 Å", "C9": "1 H at 1.10 Å, 1 O at 1.25 Å and 1 N at 1.32 Å (O–C–N 125°)", "C10": "1 H at 1.09 Å and 2 N at 1.30 and 1.34 Å (N–C–N 127°)", "H1, H2, H3, H4, H5, H7, H9, H10, H11 and H12": "1 C at 1.08 to 1.10 Å", "H6": "1 N at 1.02 Å, facing 1 N at 2.11 Å (N–H···N 158°)", "H8": "1 N at 1.02 Å, facing 1 O at 1.82 Å (N–H···O 172°)", "H13": "1 N at 1.03 Å, facing 1 O at 1.70 Å (N–H···O 164°)", "O1, O2, O3 and O4": "1 S at 1.44 Å", "O5": "1 C at 1.25 Å", "N1": "2 H at 1.02 Å (120° apart) and 1 S at 1.59 Å", "N2": "3 C (1 at 1.32 and 2 at 1.45 Å)", "N3": "1 C at 1.30 Å and 1 S at 1.63 Å (C–N–S 123°)", "N4": "1 H at 1.03 Å and 2 C at 1.34 and 1.38 Å (C–N–C 124°)", "S1 and S2": "2 O at 1.44 Å (117 to 120° apart), 1 N at 1.59 to 1.63 Å and 1 C at 1.75 to 1.79 Å", "Cl": "1 C at 1.72 Å"}, "lowest_mixture_of_other_formulas": [{"formula": "(NH4)2SO4", "space_group": "Pna2_1", "share_of_atoms": 0.429, "formation_energy_eV_per_atom": -0.92, "structure_is_from": "the Materials Project"}, {"formula": "C", "share_of_atoms": 0.257}, {"formula": "NH4Cl", "space_group": "P-43m", "share_of_atoms": 0.171, "formation_energy_eV_per_atom": -0.706, "structure_is_from": "the Materials Project"}, {"formula": "C3H3O3N3", "space_group": "C2/c", "share_of_atoms": 0.114, "formation_energy_eV_per_atom": -0.711, "structure_is_from": "the Materials Project"}, {"formula": "S", "share_of_atoms": 0.029}], "energy_above_that_mixture_meV_per_atom": 270}, "measured": ["Measured at 100 K: a = 7.982 Å, b = 8.883 Å, c = 11.107 Å, α = 86.69°, β = 75.08° and γ = 73.20° (Fernandes et al., Acta Crystallographica E, 2006; COD 2209132). The relaxed volume is 4.2% smaller. In the measured cell, the relaxed fractional coordinates put every atom but H within 0.21 Å of its measured place, and every H within 0.64 Å. A measured place of H is often rough, above all where it was found with X-rays, which hardly see H and put it too near the atom that it is bonded to."], "notes_on_the_results": {"notes": ["DFT reaches this structure both by itself and after a learned potential has taken the relaxation's first steps. No distortion of lower symmetry was looked for, except any that an order of spins or orbitals brings, so the crystal may be unstable against one.", "The strongest bonds, judged by their lengths, form separate C₇H₆O₄N₃S₂Cl and C₃H₇ON groups, and the shortest contact between those is H–O at 1.70 Å. Between atoms other than H it is O–N at 2.71 Å.", "No moments survive from a start with parallel spins.", "The band gap is direct, at Γ."]}, "run_times": {"relaxation_and_ground_state": ["The learned potential PET-MAD, first guess at the structure, which DFT may not use (70 atoms): 42 s on 4 vCPUs (AMD EPYC).", "r²SCAN+rVV10 single point, 2 runs (70 atoms, 18 k-points, spin-polarised): 36 to 40 s each on 16 vCPUs (Intel Xeon).", "r²SCAN+rVV10 relaxation, 5 runs (70 atoms): from 14 s (18 k-points, 2 steps) to 88 s (18 k-points, 18 steps) on 16 vCPUs (Intel Xeon), summing to 3.4 min.", "r²SCAN+rVV10 single point with band energies, 2 runs (70 atoms, 18 k-points): 20 s (bands at 64 k-points) and 50 s (bands at 22 k-points) on 16 vCPUs.", "Together these used 96 vCPU-minutes."]}}